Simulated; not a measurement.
{"formula": "Na3Ca3InP4", "space_group": "P6_3mc", "property": "band gap under pressure", "method": {"name": "r²SCAN, from cells of slightly less and more volume with the shape and atoms relaxed, at 0 K", "program": "dft", "known_error": "In our tests of r²SCAN on nine mostly stiff crystals without moments, the gap's dE/d ln V was on average 1.0 eV from the measured one and its dE/dP 7 meV per GPa, though a soft crystal's error per GPa can be many times that."}, "notes": ["The remaining notes are on the crystal's structure and ground state.", "The gap in r²SCAN is typically 20 to 30% too narrow, by our tests."], "structure": {"cell": {"a": 9.354, "c": 7.103}, "sites": [["Na", "6c", 0.1364, 0.8636, 0], ["Ca", "6c", 0.472, 0.528, 0.3372], ["In", "2b", "1/3", "2/3", 0.7171], ["P", "2b", "1/3", "2/3", 0.0799], ["P", "6c", 0.1862, 0.8138, 0.5988]], "relaxed_in": "r²SCAN", "starting_structure": "a measured one from the Crystallography Open Database"}, "values": {"gap_slope_with_pressure_meV_per_GPa": -25.5, "gap_slope_with_log_volume_eV": 1.04, "least_direct_gap_slope_with_log_volume_eV": 1.04, "hydrostatic_bulk_modulus_GPa": 41.0}, "ground_state": {"method": "r²SCAN", "program": "dft", "energy_above_hull_meV_per_atom": 5, "band_gap_eV": 1.3, "magnetic_order": "none"}, "notes_on_the_results": {"notes": ["With 2% less and more volume (steps of 0.02 in ln V), and the shape and atoms relaxed, the pressure changes by +0.86 and −0.78 GPa, which is a bulk modulus of 41.0 GPa. Each 1% of volume changes a by 0.34% and c by 0.32%.", "The r²SCAN gap changes by −22 meV when squeezed and by +20 meV when stretched, so dE/d ln V is 1.04 eV and dE/dP is −25.5 meV per GPa.", "The gap stays direct, so the least direct gap has nearly the same slope."]}, "run_times": {"this_property": ["r²SCAN relaxation in a fixed cell, 5 runs (22 atoms, 96 k-points): from 13 s (1 step) to 31 s (4 steps) on 16 vCPUs (AMD EPYC), summing to 1.9 min.", "r²SCAN single point with band energies, 3 runs (22 atoms, 36 k-points, bands at 18 k-points): 12 to 15 s each on 16 vCPUs (AMD EPYC), summing to 39 s.", "Together these used 41 vCPU-minutes."]}}